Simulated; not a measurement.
{"formula": "ZrTi3Nb3", "space_group": "P2_1/m", "property": "altermagnetism and spin splitting", "method": {"name": "r²SCAN", "program": "dft", "known_error": "Its classing of a given order agreed with a second analysis for all 137 antiferromagnets in our tests, so it is as sure as the calculated order and structure."}, "caution": "The crystal's structure or ground state is in some doubt; see the notes after the results.", "structure": {"cell": {"a": 7.281, "b": 4.765, "c": 8.127, "beta": 114.04}, "sites": [["Zr", "2e", 0.1434, 0.25, 0.4767], ["Ti", "2e", 0.286, 0.25, 0.191], ["Ti", "2e", 0.4257, 0.25, 0.9], ["Ti", "2e", 0.8615, 0.25, 0.0394], ["Nb", "2e", 0.5739, 0.25, 0.597], ["Nb", "2e", 0.6882, 0.25, 0.2837], ["Nb", "2e", 0.9745, 0.25, 0.7609]], "relaxed_in": "r²SCAN", "starting_structure": "a calculated one from the Alexandria database"}, "values": {"is_altermagnet": false, "largest_spin_moment_within_a_sphere_μB": 0.58}, "ground_state": {"method": "r²SCAN", "program": "dft", "energy_above_hull_meV_per_atom": 84, "magnetic_order": "antiferromagnetic"}, "notes_on_the_results": {"notes": ["In the calculated order, spins are opposed in all of the Ti3–Ti3 pairs at 3.35 Å and in none at 4.76 Å. An element's sites are numbered as they come in the structure. The real crystal's pattern can be another.", "It isn't an altermagnet, since an inversion takes one spin's atoms to the other's, which makes the two spins' bands the same at every k-point. None of the orders that were searched is one.", "The remaining notes are on the crystal's structure and ground state.", "DFT often gives a metal weak moments that the real one lacks, so this one's may not be real."]}}